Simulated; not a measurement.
{"formula": "YRh6P4", "space_group": "P-6", "property": "electric field gradients and quadrupole couplings", "method": {"name": "r²SCAN", "program": "dft", "known_error": "In our tests on 74 crystals, 83 quadrupole couplings of various elements lay typically 10% from the measured ones, and within 25% four times in five, though small ones can be far off."}, "notes": ["The gradients are for atoms at rest. Vzz is the tensor's principal value of largest size. A site's number counts its element's sites in the structure's order."], "caution": "Some of these results are doubtful; see the notes after them.", "structure": {"cell": {"a": 6.959, "c": 3.755}, "sites": [["Y", "1a", 0, 0, 0], ["Rh", "3j", 0.4966, 0.0649, 0], ["Rh", "3k", 0.1765, 0.7818, 0.5], ["P", "1c", "1/3", "2/3", 0], ["P", "3k", 0.3709, 0.1726, 0.5]], "relaxed_in": "r²SCAN", "starting_structure": "a calculated one, made by putting other elements into a structure from the Materials Project or the Crystallography Open Database and relaxing it with the learned potential PET-OMat"}, "values": {"sites": {"Y": {"Vzz_1e21_V_per_m2": -1.74, "asymmetry": 0.0}, "Rh1": {"Vzz_1e21_V_per_m2": -1.34, "asymmetry": 0.07}, "Rh2": {"Vzz_1e21_V_per_m2": -2.77, "asymmetry": 0.06}, "P1": {"Vzz_1e21_V_per_m2": -0.66, "asymmetry": 0.0, "Vzz_axis": "along c"}, "P2": {"Vzz_1e21_V_per_m2": 3.94, "asymmetry": 0.69, "Vzz_axis": "at right angles to c"}}}, "ground_state": {"method": "r²SCAN", "program": "dft", "energy_above_hull_meV_per_atom": 47, "magnetic_order": "none"}, "notes_on_the_results": {"notes": ["By Löwdin's projections, P1's p orbital along the axis of Vzz holds 1.20 electrons, and the two across it 1.15 each on average; P2's p orbital along the axis of Vzz holds 1.11 electrons, and the two across it 1.20 each on average. These counts move charge from anions to cations, so they compare only between sites with like neighbours, and to about 0.03 electron. In our tests an imbalance of under 0.2 electron followed the gradient poorly.", "At Y, Rh1 and Rh2, a coarser mesh of k-points may change the gradient by up to a quarter, or by 0.04 × 10²¹ V/m² where it is small."]}, "run_times": {"this_property": ["r²SCAN single point with electric field gradients (11 atoms, 1,377 k-points): 14 s on 16 vCPUs (AMD EPYC).", "r²SCAN single point with electric field gradients (11 atoms, 637 k-points): 26 s on 4 vCPUs (AMD EPYC).", "r²SCAN single point (11 atoms, 637 k-points): 26 s on 4 vCPUs (AMD EPYC).", "Together these used 7.2 vCPU-minutes."]}}